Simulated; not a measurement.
{"formula": "AlGeO3", "space_group": "P-31m", "property": "band gap", "method": {"name": "HSE06, without phonons or spin–orbit coupling, but for the values that name the coupling", "program": "dft"}, "values": {"band_gap_eV": 5.04, "gap_type": "direct", "valence_top_at": "A", "conduction_bottom_at": "A", "least_direct_gap_eV": 5.04, "band_gap_with_spin_orbit_eV": 5.04}, "structure": {"cell": {"a": 4.822, "c": 5.785}, "sites": [["Al", "2c", "1/3", "2/3", 0], ["Ge", "2e", 0, 0, 0.2916], ["O", "6k", 0.3446, 0, 0.1798]], "relaxed_in": "r²SCAN", "starting_structure": "a calculated one from the Open Quantum Materials Database"}, "ground_state": {"method": "r²SCAN", "program": "dft", "energy_above_hull_meV_per_atom": 19, "band_gap_eV": 4.1, "magnetic_order": "none"}, "notes_on_the_results": {"notes": ["Spin–orbit coupling doesn't change the gap in r²SCAN on this structure, and so is taken not to change HSE06's."], "on_the_method": {"known_error": "In our tests on crystals other than halides to which it gave 4 to 6 eV, HSE06 missed 14 measured band gaps by 0.4 eV on average, nearly always too narrow, and 28 edges of absorption by as much, either way."}}, "run_times": {"this_property": ["HSE06 single point with band energies (10 atoms, 4×4×4 k-mesh, bands at 1 k-point): 11 s on 16 vCPUs (AMD EPYC).", "r²SCAN+SOC single point with band energies (10 atoms, 81 k-points, with a search for the band edges over many further k-points): 6 s on 16 vCPUs (AMD EPYC).", "Together these used 4.5 vCPU-minutes.", "Of these, the runs added for a study of the band edges with spin–orbit coupling (methods run: r²SCAN+SOC) used 96 vCPU-seconds.", "A calculation may also rest on runs that weren't added for it."]}}